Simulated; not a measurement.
{"formula": "Co3Ga5", "space_group": "P-4n2", "property": "relaxed structure and formation energy", "method": {"name": "r²SCAN", "program": "dft", "known_error": "On magnetic metals in our tests, it missed measured formation enthalpies by 0.08 eV per atom and volumes by 2% on average. Its competing phases and elements may have used any of our builds. Put on one zero, their energies agreed within 0.13 meV per atom in nine of ten, but about one magnetic run in fifty ended in another state."}, "notes": ["A learned potential took the relaxation's first steps, and DFT finished it. No distortion of lower symmetry was looked for, except any that an order of spins or orbitals brings, so the crystal may be unstable against one.", "The hull is built from a list of measured and predicted phases of these elements, in the same method. Most of those were relaxed by a learned potential and then loosely by DFT, which in a few left the potential's cell as it was.", "In our tests the cohesive energies of 22 transition metals missed by 0.4 eV per atom on average, and a compound carries its elements' errors in proportion.", "A label such as Co1 counts that element's sites, in the structure's order.", "The formation energy is relative to ferromagnetic fcc Co (lower in r²SCAN than its usual form) and α-Ga.", "r²SCAN puts the magnetic metals Cr, Fe and Co too low in energy beside many of their compounds, so one that has been made can seem unstable, most of all where that element is among its competing phases. In our tests, the formation energies of CoSb, Co₂P, Zr₂Co, HfCo₂, FeGe, FeSi and Cr₃Si lay about 0.1 to 0.2 eV per atom above measured ones, but those of Pt's alloys with Cr or Fe (CrPt₃, FePt, FePt₃ and Fe₃Pt) lay about as far below.", "r²SCAN can give a metal moments that are too large, or that the real one lacks, and can choose the wrong order."], "caution": "Some of these results are doubtful; see the notes after them.", "values": {"formation_energy_eV_per_atom": -0.112, "energy_above_hull_meV_per_atom": 88, "cohesive_energy_eV_per_atom": 3.66, "band_gap_eV": 0.0, "states_at_fermi_level_per_eV_per_atom": 0.13, "unenhanced_sommerfeld_coefficient_mJ_per_K2_per_mol_of_atoms": 0.29, "density_g_per_cm3": 8.2, "volume_Å3_per_atom": 13.31, "magnetic_order": "ferrimagnetic", "kind_of_order_is_decided_in_this_method": true, "net_moment_μB_per_formula_unit": 0.0, "dimensions_of_bonding": 3, "is_polar": false, "nearest_neighbours_Å": {"Co–Ga": 2.32}, "neighbours": {"Co1 and Co4": "8 Ga at 2.36 to 2.64 Å", "Co2": "6 Ga (4 at 2.34 and 2 at 2.55 Å)", "Co3": "8 Ga at 2.32 to 2.81 Å", "Ga1": "5 Co (2 at 2.32, 1 at 2.55 and 2 at 2.64 Å) and 5 Ga (2 at 2.65, 1 at 2.79 and 2 at 2.92 Å)", "Ga2": "4 Co at 2.39 to 2.48 Å and 6 Ga at 2.71 to 2.97 Å", "Ga3": "5 Co at 2.34 to 2.81 Å and 7 Ga at 2.65 to 3.03 Å"}, "shortest_distances_of_other_pairs_Å": {"Co–Co": 2.99}, "lowest_mixture_of_other_formulas": [{"formula": "CoGa2", "space_group": "P4/mmm", "share_of_atoms": 0.75, "formation_energy_eV_per_atom": -0.204, "structure_is_by_analogy": true}, {"formula": "CoGa", "space_group": "Pm-3m", "share_of_atoms": 0.25, "formation_energy_eV_per_atom": -0.189, "structure_is_from": "the Materials Project"}], "energy_above_that_mixture_meV_per_atom": 88}, "structure": {"cell": {"a": 5.576, "c": 13.697}, "sites": [["Co", "2a", 0, 0, 0], ["Co", "2c", 0, 0.5, 0.25], ["Co", "4e", 0, 0, 0.3282], ["Co", "4h", 0, 0.5, 0.5867], ["Ga", "4f", 0.3233, 0.1767, 0.25], ["Ga", "8i", 0.1562, 0.2687, 0.4483], ["Ga", "8i", 0.1632, 0.8011, 0.1516]], "relaxed_in": "r²SCAN", "before_relaxation": {"source": "a guess, made by putting other elements into another crystal's structure, and relaxing or resizing it with learned potentials", "space_group": "P-4n2", "cell": {"a": 5.569, "c": 13.599}, "sites": [["Co", "2a", 0, 0, 0], ["Co", "2c", 0, 0.5, 0.25], ["Co", "4e", 0, 0, 0.328], ["Co", "4h", 0, 0.5, 0.5866], ["Ga", "4f", 0.3227, 0.1773, 0.25], ["Ga", "8i", 0.1574, 0.2685, 0.4483], ["Ga", "8i", 0.1642, 0.7996, 0.1513]]}}, "notes_on_the_results": {"notes": ["The states at the Fermi level are averaged over about 0.1 eV. Its bands overlap so little that this average may be what gives it most of them, so they and the Sommerfeld coefficient are only rough.", "Another structure of this formula, one built by analogy in space group P-1, lies 55 meV per atom below the crystal. That structure has a formation energy of −0.166 eV per atom and 13.0 Å³ per atom, and is listed with 16 atoms in its primitive cell. On its own mesh of k-points, that structure's gap is zero in r²SCAN.", "The relaxed crystal is itself among the listed phases, one built by analogy with a form of Ir₃Ga₅.", "It has no gap, as the valence and conduction bands overlap, by at least 0.07 eV."]}, "run_times": {"relaxation_and_ground_state": ["The learned potential PET-OMat, first guess at the structure, which DFT may not use (32 atoms): 10 s on 4 vCPUs (Intel Xeon).", "r²SCAN single point, with its SCF unconverged (32 atoms, 32 k-points, spin-polarised): 11 min on 4 vCPUs (AMD EPYC).", "r²SCAN single point (32 atoms, 32 k-points, spin-polarised): 6.1 min on 16 vCPUs (Intel Xeon).", "r²SCAN relaxation, 2 runs (100 k-points, spin-polarised): 55 s (32 atoms, 6 steps) and 40 min (64 atoms, 10 steps) on 16 vCPUs.", "r²SCAN single point (32 atoms, 100 k-points, light settings): 27 s on 4 vCPUs (AMD EPYC).", "r²SCAN single point, 73 runs (spin-polarised): from 24 s (32 atoms, 100 k-points, light settings) to 20 min (64 atoms, 100 k-points) on 16 vCPUs, summing to 2.7 h.", "r²SCAN single point with band energies, 3 runs (32 atoms, 200 k-points, spin-polarised): from 62 s (bands at 15 k-points) to 2.5 min (bands at 78 k-points) on 16 vCPUs, summing to 5.5 min.", "Together these used 57 vCPU-hours."]}}